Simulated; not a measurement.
{"material": "amorphous Hf₀.₆Si₀.₄O₂ on GaP", "family": "amorphous insulators on silicon, germanium and other cubic channels", "design": {"channel": "GaP", "host": "Hf", "guest": "Si", "share": 0.4, "nitrogen": 0}, "what": "one periodic stack of amorphous Hf₀.₆Si₀.₄O₂ and GaP(001), with two interfaces", "formula": "Ga48Hf24O92P40Si16", "method": "A stack is periodic, with two abrupt interfaces on GaP(001), and has no native oxide, interlayer, hydrogen or fixed charge. Both of the channel's faces end in Ga. The insulator has just enough extra anions to take the electrons of the faces' cut bonds. The insulator was melted and quenched between the faces by the learned potential PET-MAD, with every mass set to 25 u, under restraints that keep the channel whole, its back bonds free of anions, the anions apart and the film unpolarised. Then r²SCAN relaxed it for up to about eight steps at one k-point, with the channel's inner planes held, and lined up the two sides by the potentials at their atoms. The insulator's edges are medians over 6 cells of the glass alone, which PET-MAD quenched and r²SCAN relaxed. They are from PBE0 with 1/ε∞ of exact exchange, in one snapshot of PET-MAD's zero-point and 300 K vibrations. The channel's edges are HSE06's at r²SCAN's lattice, with the valence edge raised as spin–orbit coupling raises r²SCAN's. The code is our DFT code, but for the channel's lattice and spin–orbit shift and the glass's ε∞, which are VASP's.", "check_against_measurements": {"summary": "This method failed its check, against internal photoemission from one group on 12 channels and photoemission from seven groups on silicon. Between channels, a change in the insulator's conduction edge over the channel's valence edge was 0.68 eV off (root mean square), where 0.5 was allowed and predicting no change gives 0.70. A change of insulator was 0.69 eV off for electrons, against 0.64, and 0.87 for holes, against 0.92. Without silica, both were about twice as far off as predicting no change. Against internal photoemission, the conduction edges of insulators other than silica lay 0.5 eV too low on silicon, on average, and 0.5 eV too high on germanium. Barriers for holes were 0.7 eV too high on average, and Al₂O₃'s and HfO₂'s on silicon 0.9 to 2.3 eV too high. Nine of the alloy channels weren't compared, SiGe among them. The channel's gap, which the barrier for electrons subtracts, is unchecked, as are the density, the permittivity and the bonds.", "properties": {}}, "caveats": ["The potential feels no long-range field, and it sets where the ions near the interface end up, and so the interface's dipole. Melting eight pairs again in r²SCAN moved their mean barriers by up to 0.7 eV, and the standard errors leave that out.", "A stack has a gap if r²SCAN gives it over 0.3 eV at its one k-point. The others are averaged in, and the mean is unsound if they are the majority.", "By our own rule, a cell is partly crystallised if its cations' strongest Bragg peak is over half a perfect crystal's. Glassy ones have 0.15 to 0.4 of it, and some lie between.", "The hybrid's gaps of these glasses can miss those of real films by about 2 eV either way. Silica's is 9.9 eV against a measured 8.9 (Afanas'ev and Stesmans, 2000)."], "this_stack": {"electron_barrier_ev": 2.393, "hole_barrier_ev": 2.747, "r2scan_gap_at_one_k_point_ev": 2.232}, "mean_of_all_stacks": {"electron_barrier_ev": 2.236, "hole_barrier_ev": 2.903, "percent_with_a_gap": 100.0}, "partly_crystallised": false, "strongest_bragg_peak_of_the_cations": 0.192, "mean_atom_of_the_channel_faces": {"bonds_to_insulator_anions": 1.938, "bonds_to_insulator_cations": 0.0, "bonds_along_the_face": 0.0, "share_with_under_four_bonds": 0.062}, "largest_force_left_ev_angstrom": 0.069, "quench_ps": 13.8, "structure_from_learned_potential": {"lattice_angstrom": [[10.9, 0.0, 0.0], [0.0, 10.9, 0.0], [0.0, 0.0, 32.06]], "sites_fractional": [["Ga", 0.9918, 0.9808, 0.4307], ["Ga", 0.2364, 0.2471, 0.416], ["Ga", 0.9801, 0.487, 0.4256], ["Ga", 0.2639, 0.7583, 0.4235], ["Ga", 0.4748, 0.9977, 0.4282], ["Ga", 0.7584, 0.268, 0.4213], ["Ga", 0.4708, 0.4651, 0.4338], ["Ga", 0.7715, 0.7582, 0.4209], ["P", 0.1151, 0.3804, 0.38], ["P", 0.3732, 0.1237, 0.3804], ["P", 0.1221, 0.8717, 0.3846], ["P", 0.3764, 0.6134, 0.3866], ["P", 0.6142, 0.3777, 0.3843], ["P", 0.8745, 0.1187, 0.3864], ["P", 0.6225, 0.8813, 0.3874], ["P", 0.8804, 0.6232, 0.3796], ["Ga", 0.9961, 0.2449, 0.3403], ["Ga", 0.2469, 0.9963, 0.34], ["Ga", 0.002, 0.7492, 0.3392], ["Ga", 0.2485, 0.5013, 0.3401], ["Ga", 0.5001, 0.2498, 0.3396], ["Ga", 0.7466, 0.9999, 0.3418], ["Ga", 0.5024, 0.7491, 0.3429], ["Ga", 0.7468, 0.5007, 0.3404], ["P", 0.125, 0.125, 0.2975], ["P", 0.375, 0.375, 0.2975], ["P", 0.125, 0.625, 0.2975], ["P", 0.375, 0.875, 0.2975], ["P", 0.625, 0.125, 0.2975], ["P", 0.875, 0.375, 0.2975], ["P", 0.625, 0.625, 0.2975], ["P", 0.875, 0.875, 0.2975], ["Ga", 0.0, 0.0, 0.255], ["Ga", 0.25, 0.25, 0.255], ["Ga", 0.0, 0.5, 0.255], ["Ga", 0.25, 0.75, 0.255], ["Ga", 0.5, 0.0, 0.255], ["Ga", 0.75, 0.25, 0.255], ["Ga", 0.5, 0.5, 0.255], ["Ga", 0.75, 0.75, 0.255], ["P", 0.125, 0.375, 0.2125], ["P", 0.375, 0.125, 0.2125], ["P", 0.125, 0.875, 0.2125], ["P", 0.375, 0.625, 0.2125], ["P", 0.625, 0.375, 0.2125], ["P", 0.875, 0.125, 0.2125], ["P", 0.625, 0.875, 0.2125], ["P", 0.875, 0.625, 0.2125], ["Ga", 0.0, 0.25, 0.17], ["Ga", 0.25, 0.0, 0.17], ["Ga", 0.0, 0.75, 0.17], ["Ga", 0.25, 0.5, 0.17], ["Ga", 0.5, 0.25, 0.17], ["Ga", 0.75, 0.0, 0.17], ["Ga", 0.5, 0.75, 0.17], ["Ga", 0.75, 0.5, 0.17], ["P", 0.125, 0.125, 0.1275], ["P", 0.375, 0.375, 0.1275], ["P", 0.125, 0.625, 0.1275], ["P", 0.375, 0.875, 0.1275], ["P", 0.625, 0.125, 0.1275], ["P", 0.875, 0.375, 0.1275], ["P", 0.625, 0.625, 0.1275], ["P", 0.875, 0.875, 0.1275], ["Ga", 0.0066, 0.9958, 0.0852], ["Ga", 0.2566, 0.2405, 0.0846], ["Ga", 0.0057, 0.4934, 0.0845], ["Ga", 0.2536, 0.7482, 0.0867], ["Ga", 0.502, 0.0052, 0.0841], ["Ga", 0.7422, 0.2546, 0.0838], ["Ga", 0.5043, 0.4962, 0.0835], ["Ga", 0.7554, 0.7458, 0.0863], ["P", 0.1258, 0.3547, 0.0431], ["P", 0.386, 0.1303, 0.0383], ["P", 0.1416, 0.878, 0.0431], ["P", 0.3681, 0.6151, 0.0445], ["P", 0.6261, 0.3799, 0.0343], ["P", 0.8734, 0.1244, 0.0455], ["P", 0.6298, 0.8709, 0.0432], ["P", 0.8855, 0.6297, 0.0442], ["Ga", 0.9822, 0.2514, 0.9994], ["Ga", 0.2847, 0.9783, 0.997], ["Ga", 0.0454, 0.7219, 0.0046], ["Ga", 0.2395, 0.4846, 0.0008], ["Ga", 0.4667, 0.2865, 0.9892], ["Ga", 0.7683, 0.9858, 0.0051], ["Ga", 0.4913, 0.7473, 0.0075], ["Ga", 0.7851, 0.4948, 0.9994], ["Hf", 0.4297, 0.7705, 0.9171], ["O", 0.9791, 0.2377, 0.5121], ["Si", 0.8803, 0.0917, 0.926], ["O", 0.7923, 0.5726, 0.9476], ["Hf", 0.7823, 0.9141, 0.7705], ["O", 0.6368, 0.3941, 0.9156], ["O", 0.4555, 0.5806, 0.8962], ["O", 0.4447, 0.738, 0.6333], ["O", 0.9426, 0.8188, 0.76], ["O", 0.3494, 0.3355, 0.4509], ["O", 0.8844, 0.5384, 0.6798], ["Hf", 0.2612, 0.0456, 0.7972], ["O", 0.4901, 0.2624, 0.5444], ["Hf", 0.8647, 0.8884, 0.5148], ["O", 0.5567, 0.7395, 0.8046], ["O", 0.8607, 0.3844, 0.4486], ["O", 0.571, 0.9975, 0.6878], ["O", 0.9038, 0.4186, 0.8751], ["Si", 0.7241, 0.0016, 0.6044], ["O", 0.4172, 0.9421, 0.895], ["O", 0.3883, 0.8522, 0.976], ["Si", 0.2168, 0.6091, 0.8025], ["O", 0.7627, 0.1806, 0.914], ["O", 0.855, 0.2741, 0.6884], ["Si", 0.1147, 0.7469, 0.9165], ["O", 0.783, 0.1064, 0.6326], ["Hf", 0.7579, 0.7399, 0.6003], ["O", 0.0224, 0.6435, 0.8997], ["O", 0.9523, 0.0381, 0.8843], ["O", 0.5058, 0.5036, 0.4873], ["O", 0.6429, 0.5045, 0.7456], ["O", 0.4919, 0.3798, 0.8034], ["O", 0.1244, 0.7254, 0.8063], ["O", 0.6794, 0.6647, 0.6605], ["O", 0.9855, 0.1616, 0.9518], ["O", 0.0575, 0.3812, 0.7144], ["O", 0.0948, 0.5286, 0.6233], ["O", 0.7, 0.2333, 0.475], ["O", 0.1161, 0.1566, 0.4445], ["Hf", 0.6042, 0.3728, 0.5789], ["O", 0.2936, 0.9708, 0.6554], ["O", 0.3213, 0.9366, 0.5574], ["O", 0.7261, 0.2369, 0.5532], ["O", 0.1291, 0.8619, 0.885], ["Si", 0.6636, 0.739, 0.8393], ["O", 0.5817, 0.2679, 0.737], ["O", 0.3932, 0.1562, 0.8189], ["O", 0.518, 0.1956, 0.9403], ["O", 0.3563, 0.8869, 0.4444], ["Si", 0.4598, 0.2763, 0.8377], ["O", 0.6829, 0.8814, 0.6317], ["O", 0.3602, 0.8911, 0.8012], ["O", 0.8986, 0.3233, 0.6135], ["Hf", 0.3787, 0.8465, 0.5079], ["O", 0.0592, 0.8126, 0.9575], ["O", 0.0742, 0.9573, 0.8148], ["O", 0.5775, 0.217, 0.8625], ["O", 0.3461, 0.6531, 0.7843], ["Hf", 0.2982, 0.4784, 0.8982], ["O", 0.3551, 0.6934, 0.5618], ["O", 0.7193, 0.5953, 0.848], ["O", 0.108, 0.578, 0.9821], ["O", 0.7217, 0.3459, 0.8007], ["Si", 0.0825, 0.1455, 0.4944], ["Hf", 0.2015, 0.0286, 0.7047], ["Hf", 0.6354, 0.6273, 0.5078], ["Hf", 0.6142, 0.113, 0.52], ["O", 0.0208, 0.0045, 0.4924], ["O", 0.1991, 0.0802, 0.8627], ["O", 0.0656, 0.6656, 0.5542], ["Hf", 0.5724, 0.8163, 0.6831], ["O", 0.4765, 0.0481, 0.484], ["O", 0.1449, 0.4143, 0.9227], ["Si", 0.4627, 0.6389, 0.5931], ["O", 0.8143, 0.9803, 0.9522], ["O", 0.2535, 0.7205, 0.4818], ["O", 0.0629, 0.5343, 0.4717], ["O", 0.1394, 0.1386, 0.7613], ["O", 0.6068, 0.7607, 0.8857], ["O", 0.9046, 0.3884, 0.9785], ["O", 0.9055, 0.5484, 0.7641], ["O", 0.5537, 0.6843, 0.9587], ["Hf", 0.7612, 0.6108, 0.7154], ["Hf", 0.8423, 0.4585, 0.8206], ["O", 0.8899, 0.8487, 0.4511], ["O", 0.1536, 0.52, 0.7683], ["Si", 0.7962, 0.2515, 0.6423], ["Hf", 0.3373, 0.2983, 0.5128], ["Hf", 0.3028, 0.8513, 0.6108], ["O", 0.7364, 0.9929, 0.4995], ["O", 0.5392, 0.7822, 0.5039], ["Hf", 0.8219, 0.3284, 0.5107], ["O", 0.2534, 0.4365, 0.5343], ["O", 0.212, 0.1692, 0.5178], ["Hf", 0.9887, 0.4183, 0.6569], ["O", 0.169, 0.8945, 0.7457], ["O", 0.6082, 0.033, 0.5756], ["Si", 0.6311, 0.2481, 0.9089], ["O", 0.2572, 0.6898, 0.9182], ["O", 0.8668, 0.0703, 0.7567], ["O", 0.9196, 0.6938, 0.6171], ["O", 0.3676, 0.3145, 0.8763], ["Si", 0.6079, 0.3766, 0.7694], ["O", 0.0606, 0.121, 0.6854], ["O", 0.2643, 0.0775, 0.9514], ["O", 0.7717, 0.8292, 0.8258], ["Si", 0.0267, 0.4555, 0.7573], ["Hf", 0.3537, 0.1049, 0.9019], ["Si", 0.0722, 0.8404, 0.7801], ["O", 0.8319, 0.9262, 0.578], ["Hf", 0.9761, 0.1944, 0.7354], ["Si", 0.0794, 0.986, 0.8656], ["O", 0.6645, 0.3183, 0.633], ["Hf", 0.6412, 0.5776, 0.9115], ["O", 0.9753, 0.3442, 0.7868], ["O", 0.7098, 0.6413, 0.4542], ["O", 0.6006, 0.6663, 0.575], ["Si", 0.0593, 0.6627, 0.6051], ["O", 0.7163, 0.7913, 0.7266], ["O", 0.3598, 0.4063, 0.9677], ["Hf", 0.1734, 0.5864, 0.5146], ["O", 0.3517, 0.0782, 0.7386], ["O", 0.792, 0.7299, 0.5343], ["O", 0.1482, 0.7704, 0.6214], ["O", 0.6216, 0.0015, 0.7772], ["Hf", 0.9804, 0.4851, 0.9262], ["O", 0.2316, 0.5342, 0.8451], ["O", 0.4601, 0.7929, 0.7308], ["O", 0.72, 0.4684, 0.539], ["Hf", 0.5335, 0.0931, 0.7367], ["O", 0.4695, 0.4915, 0.5974], ["Si", 0.4302, 0.7753, 0.7801]]}, "structure_after_r2scan": {"lattice_angstrom": [[10.9, 0.0, 0.0], [0.0, 10.9, 0.0], [0.0, 0.0, 32.06]], "sites_fractional": [["Ga", 0.9873, 0.9801, 0.4306], ["Ga", 0.2351, 0.2463, 0.4152], ["Ga", 0.9923, 0.4921, 0.4274], ["Ga", 0.2604, 0.7618, 0.4239], ["Ga", 0.4812, 0.0011, 0.4235], ["Ga", 0.7658, 0.277, 0.4219], ["Ga", 0.4667, 0.4663, 0.433], ["Ga", 0.7693, 0.7541, 0.421], ["P", 0.1155, 0.3811, 0.3794], ["P", 0.3739, 0.1281, 0.3785], ["P", 0.1187, 0.8732, 0.3842], ["P", 0.3738, 0.616, 0.3869], ["P", 0.6159, 0.3807, 0.3848], ["P", 0.874, 0.1215, 0.3866], ["P", 0.626, 0.8804, 0.3859], ["P", 0.8832, 0.6219, 0.3805], ["Ga", 0.9964, 0.2454, 0.3403], ["Ga", 0.2466, 0.9961, 0.34], ["Ga", 0.001, 0.7493, 0.3392], ["Ga", 0.2493, 0.502, 0.34], ["Ga", 0.5029, 0.2534, 0.3391], ["Ga", 0.7486, 0.0017, 0.3412], ["Ga", 0.5009, 0.7484, 0.3428], ["Ga", 0.7482, 0.5017, 0.3408], ["P", 0.125, 0.125, 0.2975], ["P", 0.375, 0.375, 0.2975], ["P", 0.125, 0.625, 0.2975], ["P", 0.375, 0.875, 0.2975], ["P", 0.625, 0.125, 0.2975], ["P", 0.875, 0.375, 0.2975], ["P", 0.625, 0.625, 0.2975], ["P", 0.875, 0.875, 0.2975], ["Ga", 0.0, 0.0, 0.255], ["Ga", 0.25, 0.25, 0.255], ["Ga", 0.0, 0.5, 0.255], ["Ga", 0.25, 0.75, 0.255], ["Ga", 0.5, 0.0, 0.255], ["Ga", 0.75, 0.25, 0.255], ["Ga", 0.5, 0.5, 0.255], ["Ga", 0.75, 0.75, 0.255], ["P", 0.125, 0.375, 0.2125], ["P", 0.375, 0.125, 0.2125], ["P", 0.125, 0.875, 0.2125], ["P", 0.375, 0.625, 0.2125], ["P", 0.625, 0.375, 0.2125], ["P", 0.875, 0.125, 0.2125], ["P", 0.625, 0.875, 0.2125], ["P", 0.875, 0.625, 0.2125], ["Ga", 0.0, 0.25, 0.17], ["Ga", 0.25, 0.0, 0.17], ["Ga", 0.0, 0.75, 0.17], ["Ga", 0.25, 0.5, 0.17], ["Ga", 0.5, 0.25, 0.17], ["Ga", 0.75, 0.0, 0.17], ["Ga", 0.5, 0.75, 0.17], ["Ga", 0.75, 0.5, 0.17], ["P", 0.125, 0.125, 0.1275], ["P", 0.375, 0.375, 0.1275], ["P", 0.125, 0.625, 0.1275], ["P", 0.375, 0.875, 0.1275], ["P", 0.625, 0.125, 0.1275], ["P", 0.875, 0.375, 0.1275], ["P", 0.625, 0.625, 0.1275], ["P", 0.875, 0.875, 0.1275], ["Ga", 0.0043, 0.9978, 0.0852], ["Ga", 0.2537, 0.2426, 0.0842], ["Ga", 0.0027, 0.4951, 0.0839], ["Ga", 0.2523, 0.7493, 0.0865], ["Ga", 0.501, 0.0061, 0.0837], ["Ga", 0.7414, 0.2548, 0.0831], ["Ga", 0.5023, 0.4974, 0.0833], ["Ga", 0.7531, 0.748, 0.0859], ["P", 0.1207, 0.3554, 0.0423], ["P", 0.3825, 0.1312, 0.0379], ["P", 0.1385, 0.8794, 0.0436], ["P", 0.3657, 0.616, 0.0441], ["P", 0.6208, 0.3797, 0.0336], ["P", 0.8724, 0.1245, 0.0441], ["P", 0.6273, 0.8723, 0.0421], ["P", 0.881, 0.6308, 0.0435], ["Ga", 0.9766, 0.2545, 0.9971], ["Ga", 0.2781, 0.9803, 0.9969], ["Ga", 0.0418, 0.7243, 0.005], ["Ga", 0.2346, 0.4878, 0.0009], ["Ga", 0.4577, 0.288, 0.9882], ["Ga", 0.7637, 0.9889, 0.0032], ["Ga", 0.4863, 0.7501, 0.0065], ["Ga", 0.7766, 0.4977, 0.9987], ["Hf", 0.4149, 0.7731, 0.9166], ["O", 0.9806, 0.2392, 0.512], ["Si", 0.8651, 0.0982, 0.9227], ["O", 0.7772, 0.5715, 0.9462], ["Hf", 0.7617, 0.9153, 0.7683], ["O", 0.6202, 0.3957, 0.9116], ["O", 0.4398, 0.5807, 0.8971], ["O", 0.4303, 0.7347, 0.6331], ["O", 0.9207, 0.8153, 0.7602], ["O", 0.3483, 0.3352, 0.4491], ["O", 0.8721, 0.5396, 0.6791], ["Hf", 0.2443, 0.0456, 0.7944], ["O", 0.4894, 0.2611, 0.5421], ["Hf", 0.8621, 0.8861, 0.5145], ["O", 0.5383, 0.7386, 0.8019], ["O", 0.8683, 0.3923, 0.4503], ["O", 0.5498, 0.9994, 0.6839], ["O", 0.8893, 0.4238, 0.8728], ["Si", 0.7207, 0.9982, 0.6033], ["O", 0.4003, 0.9452, 0.8946], ["O", 0.3801, 0.854, 0.9758], ["Si", 0.2, 0.6094, 0.8014], ["O", 0.746, 0.1839, 0.9102], ["O", 0.8401, 0.2742, 0.6875], ["Si", 0.1001, 0.7524, 0.9164], ["O", 0.7809, 0.1023, 0.6315], ["Hf", 0.7399, 0.7354, 0.5981], ["O", 0.0063, 0.6487, 0.9007], ["O", 0.9374, 0.0455, 0.8811], ["O", 0.4912, 0.5006, 0.488], ["O", 0.6264, 0.5049, 0.7441], ["O", 0.4736, 0.3857, 0.8027], ["O", 0.1063, 0.7244, 0.8051], ["O", 0.6643, 0.662, 0.6582], ["O", 0.9692, 0.1702, 0.9483], ["O", 0.0431, 0.381, 0.7136], ["O", 0.0839, 0.5242, 0.6221], ["O", 0.7047, 0.2404, 0.4749], ["O", 0.1124, 0.1583, 0.443], ["Hf", 0.599, 0.3703, 0.578], ["O", 0.2715, 0.9599, 0.6527], ["O", 0.3083, 0.9244, 0.556], ["O", 0.7274, 0.2381, 0.5524], ["O", 0.1099, 0.8665, 0.8844], ["Si", 0.6442, 0.7409, 0.8369], ["O", 0.559, 0.2693, 0.7362], ["O", 0.376, 0.1616, 0.8123], ["O", 0.5042, 0.1977, 0.9388], ["O", 0.3535, 0.8992, 0.437], ["Si", 0.4393, 0.2769, 0.835], ["O", 0.6743, 0.8801, 0.6306], ["O", 0.3431, 0.8914, 0.7983], ["O", 0.8854, 0.3245, 0.6126], ["Hf", 0.3794, 0.882, 0.5015], ["O", 0.0498, 0.8174, 0.9582], ["O", 0.0588, 0.956, 0.8131], ["O", 0.5536, 0.2138, 0.8607], ["O", 0.3266, 0.6539, 0.7812], ["Hf", 0.2841, 0.4783, 0.8973], ["O", 0.3269, 0.668, 0.5668], ["O", 0.7025, 0.5987, 0.8453], ["O", 0.1053, 0.5823, 0.9827], ["O", 0.7012, 0.3458, 0.7998], ["Si", 0.0822, 0.1466, 0.4932], ["Hf", 0.1803, 0.0218, 0.7015], ["Hf", 0.6206, 0.6289, 0.5066], ["Hf", 0.6186, 0.1179, 0.5182], ["O", 0.0189, 0.0058, 0.4916], ["O", 0.1859, 0.0812, 0.8608], ["O", 0.0566, 0.656, 0.551], ["Hf", 0.556, 0.8183, 0.6808], ["O", 0.4789, 0.0466, 0.4816], ["O", 0.1296, 0.4172, 0.9218], ["Si", 0.4472, 0.6302, 0.5944], ["O", 0.8015, 0.9866, 0.9496], ["O", 0.2552, 0.7446, 0.4826], ["O", 0.0907, 0.5494, 0.4683], ["O", 0.1199, 0.1345, 0.7592], ["O", 0.587, 0.7613, 0.8833], ["O", 0.8981, 0.3935, 0.9782], ["O", 0.8887, 0.5478, 0.7629], ["O", 0.5441, 0.6874, 0.9572], ["Hf", 0.7444, 0.6109, 0.7132], ["Hf", 0.8228, 0.4589, 0.8186], ["O", 0.8864, 0.846, 0.451], ["O", 0.1355, 0.5148, 0.7694], ["Si", 0.7859, 0.2481, 0.6411], ["Hf", 0.3369, 0.3034, 0.5109], ["Hf", 0.2823, 0.8387, 0.6087], ["O", 0.7385, 0.9953, 0.4984], ["O", 0.5188, 0.7802, 0.502], ["Hf", 0.8247, 0.335, 0.5121], ["O", 0.2487, 0.4358, 0.5331], ["O", 0.2155, 0.1686, 0.5148], ["Hf", 0.9759, 0.4186, 0.6563], ["O", 0.1458, 0.89, 0.7432], ["O", 0.6089, 0.0339, 0.573], ["Si", 0.6133, 0.2495, 0.9059], ["O", 0.2423, 0.6962, 0.917], ["O", 0.8495, 0.0686, 0.7542], ["O", 0.899, 0.6734, 0.6108], ["O", 0.3467, 0.3129, 0.8738], ["Si", 0.5881, 0.3782, 0.7682], ["O", 0.0429, 0.1211, 0.6833], ["O", 0.2525, 0.0813, 0.9517], ["O", 0.7489, 0.836, 0.8243], ["Si", 0.0088, 0.4537, 0.7564], ["Hf", 0.338, 0.1074, 0.9016], ["Si", 0.0522, 0.8384, 0.7789], ["O", 0.8275, 0.9208, 0.5774], ["Hf", 0.9601, 0.1932, 0.7338], ["Si", 0.0645, 0.9897, 0.8635], ["O", 0.6519, 0.3082, 0.6319], ["Hf", 0.6263, 0.5801, 0.9097], ["O", 0.9548, 0.3419, 0.7851], ["O", 0.693, 0.6408, 0.4525], ["O", 0.579, 0.6689, 0.5731], ["Si", 0.043, 0.6538, 0.6017], ["O", 0.6993, 0.7916, 0.7239], ["O", 0.3499, 0.4066, 0.9666], ["Hf", 0.1906, 0.5994, 0.5163], ["O", 0.3303, 0.0717, 0.7348], ["O", 0.774, 0.7326, 0.5318], ["O", 0.1216, 0.7678, 0.6192], ["O", 0.5994, 0.0, 0.7728], ["Hf", 0.9649, 0.4873, 0.9242], ["O", 0.22, 0.5393, 0.8447], ["O", 0.4428, 0.7933, 0.7281], ["O", 0.7113, 0.4713, 0.5386], ["Hf", 0.511, 0.0939, 0.7332], ["O", 0.4676, 0.4846, 0.6], ["Si", 0.4121, 0.7751, 0.7771]]}, "definitions": "The barrier for holes is the channel's valence edge less the insulator's, and that for electrons is the insulator's conduction edge less the channel's. By our own rule, the glass's valence edge passes over one filled level for every 20 anions, which in oxides usually puts it 0.2 to 0.7 eV under the highest, and with nitrogen can put it further. Its conduction edge passes over up to as many empty levels that are spread over fewer than ten atoms.", "run_times": ["r²SCAN and HSE06 on the channel's crystal in our DFT code (8 atoms): 15 s on 16 vCPUs (AMD EPYC).", "melt, quench and vibrations of the glass with PET-MAD, 6 runs (105 atoms): 1,187 to 1,259 s each on 4 vCPUs (Intel Xeon).", "r²SCAN relaxation of the glass in our DFT code, 6 runs (105 atoms): 178 to 429 s each on 16 vCPUs (AMD EPYC, Intel Xeon).", "levels of the glass in our DFT code, once with HSE06 and twice with dielectric-dependent PBE0, 6 runs (105 atoms): 356 to 573 s each on 16 vCPUs (AMD EPYC, Intel Xeon).", "melt and quench of the insulator on the channel with PET-MAD, 10 runs (220 atoms): 977 to 1,707 s each on 16 vCPUs (AMD EPYC).", "r²SCAN relaxation of the stack in our DFT code, 10 runs (220 atoms): 236 to 488 s each on 16 vCPUs (Intel Xeon)."]}